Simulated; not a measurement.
{"material": "amorphous Al₂SiO₅", "defect": "Ga in place of Al", "method": "These results are calculated by density functional theory, in the hybrid HSE06 unless a key names another functional. The film is modelled by 6 periodic cells, with no surface, which were chosen from 8 for a low energy, a wide gap and few dangling bonds. First the learned potential PET-MAD-S 1.6 quenched them from the melt at about 70 K/ps, with springs to keep hot anions from pairing. r²SCAN then aged each by keeping whichever of over 100 local disturbances lowered it, and r²SCAN+rVV10 relaxed it to zero stress. Plain r²SCAN then relaxed its atoms once more. Each site is a random Al atom of a cell. The film only relaxes about the defect, and isn't melted or annealed with it, so an impurity that was there during growth may be bonded otherwise. Our plane-wave PAW DFT code relaxed each charge at fixed volume and spin, first in r²SCAN (500 eV) from distorted starts and from the neighbouring charges' structures, and then in HSE06 (450 eV) from the best of those, at the k-point (¼, ¼, ¼), with Γ too for the band edges. Spin–orbit coupling and zero-point motion are left out. Charged cells have Kumagai and Oba's correction, and vertical levels that of Gake et al., both in our own code, with the film's dielectric constants from perturbation theory in r²SCAN, at Γ in one to three of its cells.", "known_error": "In our tests, mostly on vacancies, H and main-group guests in oxides and nitrides, a site's thermodynamic level in HSE06 moved by 0.05 eV in VASP at the same structures (root mean square), by 0.2 in a cell four times as large, and by 0.2 with 60% more starts, which moved a mean of six sites by 0.1. Most hardly moved, and a few by 1 eV or more. Those starts moved HSE06's vertical levels by 0.4 eV, and formation energies in both HSE06 and r²SCAN by 0.2, apart from two sites in Si₃N₄. Where we compared them, HSE06's gaps of such cells lay from about 1.5 eV under measured ones (SiO₂ and AlN) to about 1 over (Nb₂O₅), so whether a level near an edge is in a real film's gap isn't settled.", "check_against_measurements": "In HSE06, eleven vertical levels in amorphous oxides were 0.9 eV from measured absorption, photoemission and detrapping energies (root mean square), which misses our bar of 0.6, though an absorption also has the attraction that these leave out. The error in a change was 1.2 eV, against 2.1 for predicting none. HSE06's thermodynamic levels in two silicate glasses failed against redox potentials in melts: under 80% of pairs were in order, and changes were worse than predicting none. A melt compensates each charge and these cells don't, and the errors follow the defect's charge, by about 1 eV for each unit.", "warnings": ["Some of these results are doubtful; see the notes after them."], "definitions": "A level is the Fermi level at which two relaxed charges are equal in energy, whatever barrier lies between them. A vertical level keeps the atoms of its first charge, and has no attraction between electron and hole. Each method's edges are its own highest filled and lowest empty levels of the same cell with nothing added. They can be tail states, and they and the film's own traps can lie on the miscoordinated atoms that a fast quench leaves. U is the level at which a charge gains an electron less that at which it loses one. It is given only at sites where every carrier is on or beside the defect, and the spin on the Ga changes in both steps with no bond between anions made or broken, so its mean needn't be the difference of the mean levels. A carrier counts as spread if under about half of it lies in a sphere of 15 atoms' volume. So small a cell can't hold a shallow, hydrogen-like state. A state with no unpaired electron is spin-restricted. Each method has its own state of each charge, which is the lowest that it found, except that one with a spread carrier has to be 0.7 eV lower to count, and one with a carrier trapped elsewhere 0.5 eV. Charges that weren't tried can be lower, as the film itself can trap further carriers. A bond is any contact within 0.45 Å of the covalent radii's sum that no third atom bridges at over 80°. Formation energies have the Fermi level at the method's own valence edge, and exchange atoms with α-Ga and fcc Al. They leave out what the glass itself gained, where undoing the defect shows a gain. If the Ga held all the change, its formal valence would be the charge plus 3. An atom's spin or share is that in its Voronoi cell.", "charges_tried": ["+1", "0", "−1", "−2"], "site": "4 of 6", "place_angstrom": [5.66, 2.2, 3.63], "bonds_of_the_Al_that_was_there_in_r2scan": "O at 1.71, O at 1.78, O at 1.78, O at 1.82 Å", "the_host_cells_atoms_by_number_of_bonds_in_r2scan": {"Al": {"4": 18, "5": 10}, "O": {"2": 32, "3": 38}, "Si": {"4": 14}}, "structure_before_relaxing_made_from_the_r2scan_host": {"lattice_angstrom": [[10.926, -0.213, -0.21], [-0.213, 11.129, -0.059], [-0.21, -0.06, 11.373]], "positions_angstrom": {"Al1": [10.0, 1.47, 10.23], "Al2": [3.69, 10.87, 7.32], "Al3": [9.95, 1.62, 2.02], "Al4": [9.82, 5.96, 1.42], "Al5": [5.88, 5.99, 9.34], "Al6": [1.77, 3.12, 2.97], "Al7": [2.98, 7.51, 5.76], "Al8": [1.18, 3.18, 8.48], "Al9": [6.6, 6.09, 1.2], "Al10": [0.77, 9.32, 4.86], "Al11": [3.62, 2.87, 5.67], "Al12": [2.98, 0.71, 4.6], "Al13": [1.22, 1.07, 0.78], "Al14": [10.4, 7.32, 9.22], "Al15": [5.35, 3.77, 0.96], "Al16": [4.93, 5.33, 3.99], "Al17": [-0.33, 4.64, 10.4], "Al18": [6.81, 1.08, 1.18], "Al19": [8.68, 5.69, 7.91], "Al20": [7.74, 8.17, 2.34], "Al21": [1.74, 6.27, 3.67], "Al22": [2.37, 0.58, 9.77], "Al23": [8.44, 3.48, 0.31], "Al24": [7.26, 8.4, 8.08], "Al25": [7.61, 3.24, 8.7], "Al26": [5.52, 8.25, 11.41], "Al27": [3.51, 3.66, 9.93], "O28": [5.34, 9.38, 4.23], "O29": [8.39, 2.62, 10.13], "O30": [2.82, 9.08, 6.75], "O31": [9.15, 1.38, 6.06], "O32": [2.52, 2.31, 9.28], "O33": [1.54, 7.72, 4.74], "O34": [0.38, 2.98, 6.96], "O35": [2.25, 2.08, 1.72], "O36": [2.45, 2.41, 4.42], "O37": [8.39, 6.2, 6.28], "O38": [10.24, 5.56, 8.85], "O39": [7.21, 1.9, 4.26], "O40": [5.42, 5.12, 2.27], "O41": [2.62, 6.77, 0.73], "O42": [5.22, 10.34, 6.67], "O43": [9.47, 3.7, 5.05], "O44": [3.12, 6.6, 7.2], "O45": [8.81, 3.63, 7.47], "O46": [6.91, 8.36, 6.22], "O47": [1.99, 10.75, 8.23], "O48": [2.98, 0.13, 0.08], "O49": [5.92, 7.44, 8.49], "O50": [1.88, 10.49, 4.3], "O51": [1.28, 4.69, 0.01], "O52": [6.09, 6.08, 5.01], "O53": [2.08, 4.69, 8.91], "O54": [3.59, 1.15, 6.25], "O55": [0.25, 9.55, 6.5], "O56": [8.29, 6.78, 1.36], "O57": [5.67, 6.51, 10.99], "O58": [0.54, 6.9, 2.2], "O59": [9.47, 4.91, 2.76], "O60": [1.68, 9.13, 0.89], "O61": [0.85, 8.37, 8.78], "O62": [3.99, 8.98, 11.11], "O63": [0.04, 0.26, 2.01], "O64": [6.2, 10.88, 2.12], "O65": [6.89, 9.19, 10.92], "O66": [9.0, 0.02, 10.45], "O67": [-0.01, 2.99, 3.23], "O68": [3.73, 9.89, 2.17], "O69": [4.34, 0.44, 9.05], "O70": [3.47, 6.31, 4.38], "O71": [5.65, 2.29, 1.85], "O72": [9.34, 0.54, 3.49], "O73": [4.63, 0.71, 3.82], "O74": [8.29, 2.04, 1.42], "O75": [6.45, 0.58, 10.73], "O76": [9.64, 4.75, 0.12], "O77": [10.66, 2.08, 0.48], "O78": [7.29, 4.99, 8.88], "O79": [7.94, 7.64, 3.97], "O80": [6.95, 4.37, 0.49], "O81": [-0.22, 7.35, 11.19], "O82": [8.76, 7.52, 8.55], "O83": [-0.18, 3.1, 9.56], "O84": [0.68, 0.74, 10.4], "O85": [4.88, 2.62, 10.56], "O86": [8.56, 9.61, 1.85], "O87": [3.31, 4.0, 6.83], "O88": [7.45, 10.6, 5.13], "O89": [3.81, 4.4, 0.23], "O90": [4.84, 3.52, 4.49], "O91": [6.32, 2.11, 8.43], "O92": [10.36, 9.16, 3.6], "O93": [4.47, 4.92, 8.95], "O94": [2.35, 4.79, 2.47], "O95": [0.8, 5.05, 4.48], "O96": [7.27, 10.08, 8.53], "O97": [6.11, 7.85, 1.74], "Si98": [10.36, 4.15, 3.81], "Si99": [7.41, 10.44, 10.08], "Si100": [6.18, 9.73, 5.6], "Si101": [4.96, 10.42, 3.03], "Si102": [5.49, 1.43, 9.61], "Si103": [7.39, 6.96, 5.29], "Si104": [1.37, 9.35, 7.61], "Si105": [8.31, 0.87, 4.78], "Si106": [9.75, 2.86, 6.38], "Si107": [3.23, 5.19, 7.86], "Si108": [9.76, 10.24, 2.66], "Si109": [2.5, 5.15, 0.87], "Si110": [3.16, 9.81, 0.66], "Si111": [1.21, 7.61, 0.85], "Ga112": [5.66, 2.2, 3.63]}}, "gap_in_hse06_ev": 5.76, "gap_in_r2scan_ev": 4.61, "levels": [{"charges": "+1/0", "above_valence_edge_in_hse06_ev": 0.5, "below_conduction_edge_in_hse06_ev": 5.26, "above_valence_edge_in_r2scan_ev": -0.29, "notes_on_hse06": ["Here a carrier lies mainly on the film's atoms beyond the defect's first neighbours at charge +1, in a trap that the film has anyway or that the defect made."]}, {"charges": "0/−1", "above_valence_edge_in_hse06_ev": 4.94, "below_conduction_edge_in_hse06_ev": 0.82, "above_valence_edge_in_r2scan_ev": 3.95}, {"charges": "−1/−2", "above_valence_edge_in_hse06_ev": 3.93, "below_conduction_edge_in_hse06_ev": 1.82, "above_valence_edge_in_r2scan_ev": 3.34}, {"charges": "0/−2", "above_valence_edge_in_hse06_ev": 4.44, "below_conduction_edge_in_hse06_ev": 1.32, "above_valence_edge_in_r2scan_ev": 3.64}], "vertical_levels": [{"from_charge": "−1", "to_charge": "0", "above_valence_edge_in_hse06_ev": 2.62, "below_conduction_edge_in_hse06_ev": 3.14}, {"from_charge": "−1", "to_charge": "−2", "above_valence_edge_in_hse06_ev": 6.5, "below_conduction_edge_in_hse06_ev": -0.74, "notes_on_hse06": ["Here it lies within the conduction band."]}, {"from_charge": "−2", "to_charge": "−1", "above_valence_edge_in_hse06_ev": 1.45, "below_conduction_edge_in_hse06_ev": 4.31}], "u_by_charge_in_hse06_ev": {"−1": -1.01}, "gained_by_the_glass_itself_in_r2scan_ev": 0.02, "states_in_hse06": [{"charge": "+1", "unpaired_electrons": 1, "carriers": "some trapped elsewhere in the film", "lowest_of_the_charges_tried_at_fermi_levels": "below 0.50 eV", "formation_energy_in_r2scan_ev": 3.19, "correction_included_in_hse06_ev": 0.33, "bonds_of_the_added_Ga": "O at 1.78, O at 1.84, O at 1.86, O at 1.91 Å", "atoms_with_most_spin": [{"atom": "O35", "spin": 0.76, "from_the_added_atom_angstrom": 4.3, "bonds": "Al at 1.82, Al at 1.85 Å"}, {"atom": "O77", "spin": 0.21, "from_the_added_atom_angstrom": 6.0, "bonds": "Al at 1.77, Al at 1.82, Al at 1.92 Å"}], "other_minima": [{"uncorrected_energy_over_this_in_hse06_ev": 0.19, "unpaired_electrons": 1}], "unpaired_electrons_tried_in_either_method": [1], "starts": {"HSE06": 4, "r²SCAN": 12}, "largest_force_ev_per_angstrom": 0.027, "relaxed_positions_of_atoms_that_moved_over_0.15_angstrom": {"Al6": [1.63, 3.34, 3.12], "Al13": [1.16, 0.86, 0.74], "O35": [1.9, 2.24, 1.66], "O39": [7.33, 2.02, 4.24], "O43": [9.55, 3.87, 5.14], "O59": [9.52, 5.06, 2.82], "O95": [0.95, 4.82, 4.27]}}, {"charge": "0", "unpaired_electrons": 0, "lowest_of_the_charges_tried_at_fermi_levels": "above 0.50 eV and below 4.44 eV", "formation_energy_in_r2scan_ev": 2.9, "bonds_of_the_added_Ga": "O at 1.81, O at 1.87, O at 1.88, O at 1.90 Å", "unpaired_electrons_tried_in_either_method": [0], "starts": {"HSE06": 1, "r²SCAN": 10}, "largest_force_ev_per_angstrom": 0.011, "relaxed_positions_of_atoms_that_moved_over_0.15_angstrom": {"Al1": [10.36, 1.21, 10.34], "Al2": [3.56, 10.61, 7.44], "Al3": [9.74, 1.7, 2.08], "Al4": [10.13, 6.2, 1.46], "Al6": [2.47, 3.42, 3.31], "Al7": [2.83, 7.44, 5.74], "Al8": [1.23, 3.29, 8.78], "Al9": [6.72, 6.2, 1.17], "Al10": [0.7, 9.23, 5.12], "Al11": [2.28, 2.37, 6.27], "Al12": [2.92, 0.44, 4.7], "Al13": [1.22, 1.35, 1.2], "Al14": [10.29, 7.14, 9.36], "Al15": [5.3, 4.03, 1.21], "Al16": [4.73, 5.6, 3.85], "Al17": [-0.66, 4.3, 10.54], "Al18": [6.63, 1.2, 1.03], "Al21": [1.57, 6.35, 3.55], "Al22": [2.63, 0.59, 9.98], "Al23": [8.41, 3.62, 0.46], "Al26": [5.81, 8.25, 11.23], "Al27": [3.86, 3.51, 9.94], "O28": [5.56, 9.45, 4.13], "O29": [8.55, 3.17, 10.2], "O30": [2.74, 8.84, 7.0], "O31": [9.29, 1.66, 5.78], "O32": [2.62, 2.36, 9.4], "O33": [1.21, 7.5, 5.0], "O34": [0.65, 2.76, 7.08], "O35": [2.37, 2.31, 1.98], "O36": [2.2, 2.07, 4.56], "O37": [8.22, 6.17, 6.28], "O38": [10.02, 5.4, 9.09], "O39": [7.02, 2.16, 4.39], "O40": [5.39, 5.48, 2.21], "O41": [2.5, 6.67, 0.17], "O42": [5.01, 10.24, 6.57], "O43": [10.12, 4.18, 5.38], "O44": [3.46, 6.27, 6.81], "O45": [8.98, 3.62, 7.49], "O47": [2.06, 10.49, 8.65], "O48": [3.66, 0.22, 0.09], "O50": [2.05, 10.05, 4.42], "O51": [1.29, 4.42, -0.34], "O52": [5.96, 6.14, 4.93], "O53": [1.89, 4.85, 8.49], "O54": [3.01, 0.76, 6.48], "O55": [0.29, 9.59, 6.79], "O56": [8.45, 6.69, 1.53], "O57": [5.87, 6.49, 10.9], "O58": [0.89, 7.35, 2.12], "O59": [10.52, 5.6, 3.12], "O60": [1.95, 9.23, 0.44], "O61": [0.78, 8.13, 8.95], "O62": [4.27, 8.94, 10.98], "O63": [0.06, 0.45, 2.33], "O64": [6.15, 11.02, 2.04], "O65": [7.23, 9.12, 10.81], "O66": [9.16, 0.03, 10.22], "O67": [-0.65, 3.17, 3.31], "O68": [3.84, 9.74, 2.1], "O69": [4.45, 0.45, 8.92], "O70": [3.33, 6.65, 4.14], "O71": [5.52, 2.4, 1.78], "O72": [8.99, 0.59, 3.42], "O74": [8.16, 2.06, 1.3], "O75": [6.6, 0.47, 10.62], "O76": [9.81, 4.7, 0.55], "O78": [7.16, 4.94, 8.67], "O80": [6.93, 4.45, 0.67], "O81": [-0.33, 7.39, 11.34], "O83": [-0.21, 2.79, 9.53], "O84": [1.04, 0.72, 10.88], "O85": [5.21, 2.53, 10.38], "O86": [8.84, 9.52, 1.91], "O87": [3.36, 3.58, 6.81], "O88": [7.33, 10.89, 5.4], "O90": [4.25, 3.78, 3.83], "O91": [6.7, 1.91, 8.35], "O92": [10.23, 9.56, 4.1], "O94": [2.31, 5.01, 2.18], "O95": [1.44, 4.55, 4.35], "O97": [6.33, 7.96, 1.59], "Si98": [10.74, 4.22, 3.91], "Si99": [7.56, 10.42, 9.96], "Si102": [5.71, 1.3, 9.44], "Si104": [1.35, 9.19, 7.9], "Si105": [8.15, 1.08, 4.79], "Si106": [9.98, 2.96, 6.4], "Si107": [3.24, 4.96, 7.63], "Si108": [9.74, 10.38, 2.89], "Si109": [2.41, 5.09, 0.57], "Si110": [3.48, 9.82, 0.52], "Si111": [1.37, 7.75, 0.62], "Ga112": [5.38, 2.31, 3.65]}}, {"charge": "−1", "unpaired_electrons": 1, "carriers": "on or beside the defect", "formation_energy_in_r2scan_ev": 6.85, "correction_included_in_hse06_ev": 0.29, "bonds_of_the_added_Ga": "O at 1.88, O at 2.00, O at 2.04, O at 2.27 Å", "atoms_with_most_spin": [{"atom": "Ga112", "spin": 0.57}, {"atom": "O90", "spin": 0.11, "from_the_added_atom_angstrom": 2.3, "bonds": "Al at 1.83, Al at 1.86, Al at 1.97, Ga at 2.27 Å"}], "other_minima": [{"uncorrected_energy_over_this_in_hse06_ev": 0.33, "unpaired_electrons": 1}], "unpaired_electrons_tried_in_either_method": [1], "starts": {"HSE06": 3, "r²SCAN": 19}, "largest_force_ev_per_angstrom": 0.026, "relaxed_positions_of_atoms_that_moved_over_0.15_angstrom": {"Al1": [10.38, 1.18, 10.33], "Al2": [3.56, 10.63, 7.42], "Al3": [9.74, 1.7, 2.06], "Al4": [10.08, 6.18, 1.49], "Al5": [5.81, 5.98, 9.18], "Al6": [2.42, 3.47, 3.27], "Al7": [2.75, 7.45, 5.78], "Al8": [1.24, 3.4, 8.98], "Al9": [6.68, 6.23, 1.15], "Al10": [0.65, 9.27, 5.15], "Al11": [2.31, 2.41, 6.31], "Al12": [2.94, 0.48, 4.69], "Al13": [1.22, 1.33, 1.19], "Al14": [10.25, 7.14, 9.34], "Al15": [5.12, 4.09, 1.69], "Al16": [4.65, 5.81, 3.81], "Al17": [-0.77, 4.28, 10.54], "Al18": [6.57, 1.26, 1.11], "Al21": [1.46, 6.4, 3.58], "Al22": [2.67, 0.61, 9.98], "Al23": [8.27, 3.66, 0.52], "Al26": [5.83, 8.26, 11.15], "Al27": [3.94, 3.52, 10.1], "O28": [5.62, 9.4, 4.09], "O29": [8.43, 3.26, 10.22], "O30": [2.69, 8.86, 7.0], "O31": [9.43, 1.55, 5.84], "O32": [2.66, 2.43, 9.51], "O33": [1.12, 7.53, 5.06], "O34": [0.7, 2.78, 7.17], "O35": [2.32, 2.33, 1.96], "O36": [2.26, 2.15, 4.57], "O37": [8.2, 6.14, 6.21], "O38": [9.96, 5.39, 9.08], "O39": [7.28, 2.18, 4.34], "O40": [5.31, 5.8, 2.2], "O41": [2.41, 6.64, 0.15], "O42": [5.0, 10.22, 6.53], "O43": [10.12, 4.1, 5.4], "O44": [3.45, 6.29, 6.83], "O45": [8.97, 3.58, 7.48], "O47": [2.06, 10.52, 8.65], "O48": [3.67, 0.18, 0.09], "O50": [1.96, 10.13, 4.43], "O51": [1.27, 4.38, -0.48], "O52": [5.88, 6.22, 4.95], "O53": [1.84, 4.92, 8.45], "O54": [3.02, 0.78, 6.48], "O55": [0.25, 9.66, 6.81], "O56": [8.42, 6.69, 1.52], "O57": [5.94, 6.49, 10.85], "O58": [0.79, 7.38, 2.12], "O59": [10.46, 5.6, 3.17], "O60": [1.94, 9.19, 0.41], "O61": [0.72, 8.16, 8.93], "O62": [4.27, 8.9, 10.91], "O63": [0.1, 0.41, 2.31], "O64": [6.14, 10.97, 1.98], "O65": [7.28, 9.08, 10.69], "O66": [9.18, 0.01, 10.16], "O67": [-0.58, 3.15, 3.29], "O68": [3.87, 9.63, 2.06], "O69": [4.44, 0.46, 8.92], "O70": [3.22, 6.76, 4.14], "O71": [5.52, 2.39, 1.98], "O72": [9.07, 0.55, 3.42], "O73": [4.5, 0.48, 3.84], "O74": [8.15, 2.06, 1.29], "O75": [6.61, 0.44, 10.61], "O76": [9.77, 4.68, 0.58], "O78": [7.12, 4.94, 8.58], "O80": [6.8, 4.44, 0.91], "O81": [-0.38, 7.39, 11.31], "O83": [-0.29, 2.79, 9.52], "O84": [1.07, 0.73, 10.85], "O85": [5.25, 2.48, 10.45], "O86": [8.88, 9.52, 1.85], "O87": [3.41, 3.61, 6.84], "O88": [7.34, 10.89, 5.39], "O90": [4.15, 4.07, 3.41], "O91": [6.68, 1.91, 8.35], "O92": [10.19, 9.48, 4.07], "O94": [2.01, 5.02, 2.12], "O95": [1.43, 4.61, 4.38], "O96": [7.29, 10.1, 8.37], "O97": [6.36, 8.04, 1.5], "Si98": [10.74, 4.2, 3.93], "Si99": [7.56, 10.43, 9.92], "Si102": [5.72, 1.28, 9.46], "Si104": [1.31, 9.24, 7.91], "Si105": [8.27, 1.05, 4.81], "Si106": [10.04, 2.9, 6.46], "Si107": [3.23, 4.97, 7.66], "Si108": [9.78, 10.35, 2.85], "Si109": [2.32, 5.06, 0.54], "Si110": [3.49, 9.77, 0.49], "Si111": [1.31, 7.75, 0.61], "Ga112": [5.44, 2.29, 3.97]}}, {"charge": "−2", "unpaired_electrons": 0, "carriers": "on or beside the defect", "lowest_of_the_charges_tried_at_fermi_levels": "above 4.44 eV", "formation_energy_in_r2scan_ev": 10.18, "correction_included_in_hse06_ev": 0.77, "bonds_of_the_added_Ga": "O at 1.92, O at 2.12, O at 2.14, Al at 2.40 Å", "unpaired_electrons_tried_in_either_method": [0, 2], "starts": {"HSE06": 2, "r²SCAN": 31}, "largest_force_ev_per_angstrom": 0.016, "relaxed_positions_of_atoms_that_moved_over_0.15_angstrom": {"Al1": [10.15, 1.42, 10.26], "Al2": [3.58, 10.78, 7.39], "Al4": [9.96, 6.07, 1.33], "Al6": [2.34, 3.55, 3.32], "Al7": [2.81, 7.56, 5.82], "Al10": [0.65, 9.24, 5.05], "Al11": [3.49, 2.81, 5.72], "Al12": [2.89, 0.55, 4.71], "Al13": [1.29, 1.42, 1.0], "Al14": [10.28, 7.22, 9.3], "Al15": [5.35, 3.97, 1.38], "Al16": [4.66, 5.68, 3.94], "Al18": [6.87, 1.49, 2.27], "Al21": [1.74, 6.45, 3.59], "Al22": [2.51, 0.67, 9.91], "Al26": [5.74, 8.35, 11.24], "Al27": [3.83, 3.52, 10.04], "O28": [5.49, 9.36, 4.18], "O30": [2.66, 8.99, 6.96], "O31": [9.17, 1.6, 5.89], "O32": [2.58, 2.45, 9.44], "O33": [1.21, 7.54, 5.01], "O35": [2.25, 2.53, 1.89], "O36": [2.32, 2.2, 4.51], "O37": [8.24, 6.17, 6.29], "O38": [10.09, 5.48, 8.97], "O39": [7.28, 1.79, 4.02], "O40": [5.41, 5.48, 2.32], "O41": [2.62, 6.8, 0.3], "O42": [5.06, 10.19, 6.66], "O43": [9.79, 4.13, 5.24], "O44": [3.3, 6.39, 6.96], "O47": [1.93, 10.69, 8.47], "O48": [3.31, 0.26, 0.17], "O50": [1.93, 10.2, 4.46], "O53": [1.78, 4.95, 8.74], "O54": [3.35, 0.99, 6.37], "O55": [0.15, 9.63, 6.67], "O58": [0.76, 7.13, 2.15], "O59": [9.85, 5.27, 2.87], "O60": [1.83, 9.2, 0.6], "O61": [0.71, 8.31, 8.89], "O62": [4.19, 9.07, 10.99], "O63": [0.16, 0.37, 2.14], "O65": [7.17, 9.08, 10.6], "O66": [9.19, -0.01, 10.14], "O67": [-0.34, 2.94, 3.44], "O68": [3.83, 9.72, 2.11], "O70": [3.4, 6.92, 4.22], "O71": [5.53, 2.6, 2.38], "O73": [4.49, 0.51, 3.89], "O75": [6.61, 0.37, 10.31], "O80": [6.91, 4.42, 0.66], "O84": [0.89, 0.85, 10.68], "O85": [5.13, 2.5, 10.49], "O86": [8.78, 9.55, 1.75], "O87": [3.12, 3.7, 7.11], "O88": [7.38, 10.72, 5.35], "O90": [3.79, 4.17, 4.32], "O91": [6.37, 2.08, 8.25], "O94": [2.57, 5.2, 2.33], "O95": [1.17, 4.83, 4.21], "O96": [7.46, 10.02, 8.25], "O97": [6.27, 8.01, 1.59], "Si98": [10.52, 4.21, 3.81], "Si99": [7.56, 10.44, 9.81], "Si102": [5.63, 1.32, 9.47], "Si104": [1.24, 9.36, 7.8], "Si106": [9.84, 3.01, 6.38], "Si109": [2.57, 5.22, 0.73], "Si110": [3.35, 9.87, 0.57], "Si111": [1.32, 7.7, 0.69], "Ga112": [5.48, 2.28, 4.5]}}], "notes_on_the_results": {"warnings": ["HSE06 often shares a hole between two O in silica, as at five of our six sites of Al there, where spin resonance finds it on one."]}}